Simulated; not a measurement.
{"formula": "Au2Ga2SeS3", "space_group": "C2", "property": "elastic stiffness", "method": {"name": "r²SCAN, from the stresses under small strains with the atoms relaxed, at 0 K", "program": "dft", "known_error": "In our tests of r²SCAN on semiconductors and insulators without moments, the bulk modulus was typically 6% from the measured one (167 crystals), and the shear modulus 4%, mostly too high (57)."}, "notes": ["The values leave out spin–orbit coupling.", "The remaining notes are on the crystal's structure and ground state.", "The gap in r²SCAN is typically 20 to 30% too narrow, by our tests."], "caution": "Some of these results are doubtful; see the notes after them.", "values": {"bulk_modulus_GPa": null, "shear_modulus_GPa": null, "young_modulus_GPa": null, "poisson_ratio": null, "elastically_stable": null, "elastic_constants_GPa": null, "density_g_per_cm3": 6.56}, "structure": {"cell": {"a": 11.55, "b": 5.893, "c": 5.973, "beta": 118.02}, "sites": [["Au", "4c", 0.1381, 0, 0.9111], ["Ga", "4c", 0.1252, 0.6485, 0.3645], ["Se", "2a", 0, 0.4197, 0], ["S", "2b", 0, 0.8687, 0.5], ["S", "4c", 0.2265, 0.3803, 0.6779]], "relaxed_in": "r²SCAN", "starting_structure": "a calculated one from the Open Quantum Materials Database"}, "ground_state": {"method": "r²SCAN", "program": "dft", "energy_above_hull_meV_per_atom": 100, "magnetic_order": "none"}, "notes_on_the_results": {"notes": ["A strain of about 1% moves atoms by up to 1.17 Å, and that cell ends about 41 meV per atom below the relaxed crystal. So the crystal is unstable, or only a small barrier keeps it from a lower structure, and there are no reliable elastic constants. Atoms of the site Au move furthest, one of them roughly along [011], under the strain ε₂ = +1%, ε₄ = −1.5% (x along a and y in the plane of a and b).", "A linear fit to the stresses all the same gives, in GPa, C₁₁ = 53.5, C₁₂ = 29.2, C₁₃ = 20.6, C₂₂ = 61.7, C₂₃ = 25.2, C₃₃ = 169, C₄₄ = −27.9, C₅₅ = 15.0, C₆₆ = 77.3, C₁₅ = −6.8, C₂₅ = 6.4, C₃₅ = 12.6, C₄₆ = 7.6 (atoms relaxed under strains of about 1%, x along a and y in the plane of a and b). By those the crystal would be mechanically unstable, but such a fit can't show that it is. These numbers may be far off, and don't count as results.", "That fit includes the lower structure's stress, so its numbers aren't this crystal's.", "The remaining notes are on the crystal's structure and ground state.", "The crystal's relaxation moved far from the starting structure."]}, "run_times": {"this_property": ["r²SCAN relaxation in a fixed cell for the elastic constants, 8 runs (8 atoms, 120 k-points): from 10 s (5 steps) to 49 s (14 steps) on 16 vCPUs (AMD EPYC), summing to 3.3 min."]}}